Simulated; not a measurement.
{"formula": "Ni9PdSb2", "space_group": "P4/mmm", "property": "Bader charges", "method": {"name": "r²SCAN, with Bader's analysis of the density", "program": "our DFT code", "known_error": "In our tests on over 100 crystals, our DFT code's and VASP's mean charges of an element differed by 0.01 e in the median, and by about 0.3 e at most, in perchlorates, where our DFT code's match a calculation with all the electrons."}, "notes": ["Sites are numbered by element in the order of the structure's list, and are given only where an element's atoms differ by 0.05 e or more.", "A Bader charge is not an oxidation state: in a salt it's usually smaller, and in an alloy it also counts how the atoms share the space.", "Our own script averages the atoms' charges, and gives any maximum of the density on a bond between two like atoms of a non-metal or metalloid to those atoms.", "Electrons between the atoms, as in an electride, count as an atom's unless the density has a maximum there.", "The values leave out spin–orbit coupling.", "The remaining notes are on the crystal's structure and ground state.", "r²SCAN can give a metal moments that are too large, or that the real one lacks, and can choose the wrong order."], "values": {"mean_charges_e": {"Ni": -0.03, "Pd": -0.39, "Sb": 0.32}, "charges_of_unlike_sites_e": {"Ni1": 0.14, "Ni2": -0.09, "Ni3": -0.11, "Ni4": 0.0}, "mean_basin_volumes_Å3": {"Ni": 11.2, "Pd": 14.8, "Sb": 16.1}}, "structure": {"cell": {"a": 3.669, "c": 10.962}, "sites": [["Ni", "1a", 0, 0, 0], ["Ni", "2e", 0, 0.5, 0.5], ["Ni", "2g", 0, 0, 0.3351], ["Ni", "4i", 0, 0.5, 0.1621], ["Pd", "1c", 0.5, 0.5, 0], ["Sb", "2h", 0.5, 0.5, 0.3273]], "relaxed_in": "r²SCAN", "starting_structure": "a calculated one from the Alexandria database"}, "ground_state": {"method": "r²SCAN", "program": "our DFT code", "energy_above_hull_meV_per_atom": 86, "magnetic_order": "ferromagnetic"}, "run_times": {"this_property": ["Our DFT code, r²SCAN single point with Bader charges (12 atoms, 784 k-points, spin-polarised): 73 s on 16 vCPUs (Intel Xeon)."]}}